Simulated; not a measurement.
{"formula": "Cs2AlPu3O12", "space_group": "R-3m", "property": "relaxed structure and formation energy", "method": {"name": "r²SCAN", "program": "dft", "known_error": "On compounds of Pa to Cm in our tests, with or without rVV10, it missed over 50 measured formation enthalpies by 0.07 to 0.08 eV per atom and 147 volumes by 2.2% on average."}, "notes": ["A learned potential took the relaxation's first steps, and DFT finished it. No distortion of lower symmetry was looked for, except any that an order of spins or orbitals brings, so the crystal may be unstable against one.", "The values with spin–orbit coupling rest on a further run, with no atom moved and the spins started along c. All the others leave it out. With Pa to Cm we haven't tested the coupling's effect on the formation energy against measurement, and it can differ much between functionals and between programs.", "The hull is built from a list of measured and predicted phases of these elements, in the same method. Most of those were relaxed by a learned potential and then loosely by DFT, which in a few left the potential's cell as it was.", "In our tests the cohesive energies of Th to Cm missed by up to 1 eV per atom.", "The density takes Pu's mass number as 244.", "A label such as O1 counts that element's sites, in the structure's order.", "The formation energy is relative to bcc Cs, fcc Al, distorted δ-Pu (not its usual form, antiferromagnetic in r²SCAN, unlike the real metal) and O₂ molecules.", "Our list of phases has no other structure of this formula, so none was compared.", "A partly filled 5f shell has several states in r²SCAN, and a calculation can end in one that is up to 0.1 eV per atom above the lowest, with another gap and another ranking of the magnetic orders.", "The moments on plutonium are the spins alone, without the orbital moment, which opposes the spin and is usually as large or larger. The real moments on plutonium, and their order, may be quite different, or they may vanish.", "Plutonium has no stable isotope, so this crystal is radioactive.", "With spin–orbit coupling a gap in r²SCAN is usually too narrow, so it needn't be nearer the real one than the gap without.", "r²SCAN can choose the wrong magnetic order, or give one to a crystal that really has none."], "caution": "Some of these results are doubtful; see the notes after them.", "values": {"formation_energy_eV_per_atom": -2.604, "energy_above_hull_meV_per_atom": 65, "cohesive_energy_eV_per_atom": 5.31, "band_gap_eV": 0.93, "gap_is_direct": false, "least_direct_gap_eV": 0.99, "density_g_per_cm3": 6.73, "volume_Å3_per_atom": 16.68, "magnetic_order": "ferrimagnetic", "kind_of_order_is_decided_in_this_method": false, "net_moment_μB_per_formula_unit": 3.0, "formation_energy_with_spin_orbit_eV_per_atom": -2.693, "band_gap_with_spin_orbit_eV": 0.7, "dimensions_of_bonding": 3, "is_polar": false, "nearest_neighbours_Å": {"Al–O": 1.9, "Pu–O": 1.91, "Cs–O": 3.23}, "neighbours": {"Cs": "9 O (3 at 3.23, 3 at 3.41 and 3 at 3.47 Å) [3 more O at 3.86 Å]", "Al": "6 O at 1.90 Å [AlO₆ octahedron]", "Pu": "6 O (2 at 1.91 and 4 at 2.11 Å) [PuO₆ octahedron, uneven bonds]", "O1": "1 Al at 1.90 Å, 1 Pu at 1.91 Å and 1 Cs at 3.41 Å", "O2": "2 Pu at 2.11 Å (136° apart) and 2 Cs at 3.23 and 3.47 Å"}, "shortest_distances_of_other_pairs_Å": {"Al–Pu": 3.63, "Pu–Pu": 3.9}, "lowest_mixture_of_other_formulas": [{"formula": "CsPuO4", "space_group": "P2_1/c", "share_of_atoms": 0.667, "formation_energy_eV_per_atom": -2.418, "structure_is_by_analogy": true}, {"formula": "PuO2", "space_group": "Fm-3m", "share_of_atoms": 0.167, "formation_energy_eV_per_atom": -3.581, "structure_is_from": "the Materials Project"}, {"formula": "Al2O3", "space_group": "R-3c", "share_of_atoms": 0.139, "formation_energy_eV_per_atom": -3.308, "structure_is_from": "the Materials Project"}, {"formula": "O2", "space_group": "C2/m", "share_of_atoms": 0.028, "formation_energy_eV_per_atom": -0.028, "structure_is_from": "the Materials Project"}], "energy_above_that_mixture_meV_per_atom": 65}, "structure": {"cell": {"a": 7.81, "c": 17.053}, "sites": [["Cs", "6c", 0, 0, 0.3733], ["Al", "3a", 0, 0, 0], ["Pu", "9d", 0.5, 0, 0.5], ["O", "18h", 0.1165, 0.8835, 0.9378], ["O", "18h", 0.1275, 0.8725, 0.1969]], "relaxed_in": "r²SCAN", "before_relaxation": {"source": "a calculated one from the Alexandria database", "space_group": "R-3m", "cell": {"a": 7.844, "c": 17.357}, "sites": [["Cs", "6c", 0, 0, 0.3727], ["Al", "3a", 0, 0, 0], ["Pu", "9d", 0.5, 0, 0.5], ["O", "18h", 0.1169, 0.8831, 0.9378], ["O", "18h", 0.1268, 0.8732, 0.1965]]}}, "notes_on_the_results": {"notes": ["The lowest orders lie so close that the rougher and the final runs rank them differently, so the kind of order isn't decided.", "Through its 6 O, Al shares corners with 6 Pu. Through its 6 O, Pu shares corners with 2 Al and 4 Pu (Pu–O–Pu 136°). That count leaves out Cs.", "In its magnetic order, a distortion strains the crystal by up to 0.6% and shifts atoms by up to 0.09 Å, which is averaged out in the structure that is given. Before that averaging, 2/3 of Pu has 6 O (2 at 1.89, 2 at 2.10 and 2 at 2.19 Å) and 1/3 has 6 O (2 at 1.94 and 4 at 2.02 Å).", "The band gap is indirect, from the zone-boundary point k = (0, 0.5, 1) to Γ. Both edges of the gap belong to the majority spin. The least direct gap within one spin lies at Γ. r²SCAN puts the filled 5f levels of plutonium too high and the empty ones too low, so the real gap may be much wider than r²SCAN's, as it was by 1.5 to 2 eV in our tests of three dioxides. Here k is in the reciprocal axes of the conventional cell."]}, "run_times": {"relaxation_and_ground_state": ["The learned potential PET-OMat, first guess at the structure, which DFT may not use (18 atoms): 6 s on 4 vCPUs (AMD EPYC).", "r²SCAN single point, 3 runs (18 atoms): from 20 s (98 k-points, light settings) to 36 s (50 k-points, spin-polarised) on 4 vCPUs (Intel Xeon), summing to 89 s.", "r²SCAN single point, 17 runs (spin-polarised): from 17 s (36 atoms, 49 k-points, light settings) to 5.5 min (36 atoms, 64 k-points, light settings) on 16 vCPUs, summing to 23 min.", "r²SCAN relaxation, 4 runs (spin-polarised): from 74 s (18 atoms, 5×5×5 k-mesh, 8 steps) to 9.2 min (36 atoms, 36 k-points, 9 steps) on 16 vCPUs, summing to 18 min.", "r²SCAN single point with band energies, 3 runs (18 atoms, spin-polarised): from 29 s (48 k-points, bands at 17 k-points) to 60 s (5×5×5 k-mesh, bands at 146 k-points) on 16 vCPUs (Intel Xeon), summing to 2.1 min.", "r²SCAN+SOC single point with band energies, 2 runs (18 atoms, 48 k-points): 2.5 min (bands at 17 k-points) and 9.1 min (with a search for the band edges over many further k-points) on 16 vCPUs (Intel Xeon).", "Together these used 15 vCPU-hours."]}}